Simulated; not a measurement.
{"series": "Ga through openings in monolayer 1T-PtSe₂", "what_changes": "the opening", "about": "These values are gathered from the members' own records, and the series may have further members that aren't given here. A pair of members is compared in the methods that have both. The methods disagree on it if two put it in opposite orders, each by more than any stated margin, and it's otherwise too close to tell if one is within that margin. Signs are counted likewise. A percentage is null where the mean size is within the margin. Agreement between methods doesn't show that they're right.", "quantities": [{"quantity": "the barrier for one neutral atom to pass through, from where it lands on the upper face (0 where it falls into the opening; a low one can hide a deep trap, as it leaves out the energy to get away), in eV", "methods_and_checks": ["Plane-wave PAW DFT in our DFT code, on a neutral, free-standing sheet. r²SCAN+rVV10 (in TaS₂ and NbS₂, rev-vdW-DF2) relaxed the minima and paths, which the learned potential PET-MAD-S 1.6 proposed, and the other functionals are single points at its structures. The barriers are unchecked, as we found no measured one for a metal's passage through a known opening. Against related measurements, mostly on supported sheets or bulk crystals, r²SCAN+rVV10 missed two of our marks. Taking a top under the free atom's energy plus 0.3 eV as passable, it gave 4 of 5 reported outcomes (3 of them inferred with DFT's help), but not the only one that was blocked, Au at bilayer silica. For K on graphene it gave a binding 46% (0.46 eV) stronger, and a height just over 7% lower, than those on graphite, against marks of 25% and 7%. It met our marks on 6 bond lengths in graphene's holes (1.2% off on average; 4 are EXAFS fits of N-doped carbon powders) and on adatoms' sites and magnetism (5 of 6 right, but not Co's site). The search can miss a lower path or minimum. A second one, with other random starts and twice the effort, moved 5 of 58 random cases' barriers by over 0.1 eV: one down by 0.4 eV (53%), and four up by 8 to 14%. Another learned potential led DFT to a barrier over 0.1 eV lower in 2 of 27 (by 4 to 5%), and to such a deeper minimum in 1 of 28 (by 7% of its binding). Cells about twice as large moved 10 barriers by 0.05 eV on average (1.5% of their mean, but 45% of the smallest), and their binding energies by up to 7%, though the cases that depend most on the k-mesh weren't among them. In 4 cases VASP, on the same structures, differed by up to 0.02 eV in the barrier (at most 8%) and up to 0.13 eV in the binding energy (29% of that one)."], "members": [{"member": "no defect", "note": "A trap lies on the path, out of which the atom has to climb about 2.4 eV in r²SCAN+rVV10, more than the barrier from above. The finer k-mesh moved r²SCAN+rVV10's binding energy from 3.08 to 2.79 eV, so it probably depends on the cell's size too.", "r²SCAN+rVV10": 1.46, "HSE06+rVV10": 1.44, "rev-vdW-DF2": 1.66, "RPBE": 1.68}, {"member": "one Pt vacancy", "note": "A trap lies on the path, out of which the atom has to climb about 2.0 eV in r²SCAN+rVV10, more than the barrier from above. On the way from below the atom meets a trap, out of which it has to climb about 2.3 eV in r²SCAN+rVV10, more than the barrier from that side. In r²SCAN+rVV10 the opening holds the atom 4.3 eV more tightly than the perfect sheet does, so getting away costs more than passing.", "r²SCAN+rVV10": 0.03, "HSE06+rVV10": 0.1, "rev-vdW-DF2": 0.02, "RPBE": 0.01}, {"member": "one Se vacancy in the upper face", "note": "On the way from below the atom meets a trap, out of which it has to climb about 0.8 eV in r²SCAN+rVV10, more than the barrier from that side. In r²SCAN+rVV10 the opening holds the atom 2.1 eV more tightly than the perfect sheet does, so getting away costs more than passing. The finer k-mesh moved r²SCAN+rVV10's binding energy from 3.48 to 3.83 eV, so it probably depends on the cell's size too. The finer k-mesh moved r²SCAN+rVV10's barrier from 1.39 to 1.85 eV, so it probably depends on the cell's size too.", "r²SCAN+rVV10": 1.85, "HSE06+rVV10": 2.0, "rev-vdW-DF2": 1.53, "RPBE": 1.33}, {"member": "two Se vacancies, one in each face and as close as they can be", "note": "In r²SCAN+rVV10 the opening holds the atom 2.5 eV more tightly than the perfect sheet does, so getting away costs more than passing. The finer k-mesh moved r²SCAN+rVV10's binding energy from 3.98 to 4.26 eV, so it probably depends on the cell's size too.", "r²SCAN+rVV10": 1.01, "HSE06+rVV10": 1.02, "rev-vdW-DF2": 0.9, "RPBE": 0.86}], "agreement": {"margin": 0.1, "all methods": {"on_each_member's_sign": {"agree": 3, "disagree": 0, "too_close_to_tell": 1}, "on_each_pair's_order": {"agree": 5, "disagree": 1}}, "HSE06+rVV10 against r²SCAN+rVV10": {"on_each_member's_sign": {"agree": 3, "disagree": 0, "too_close_to_tell": 1}, "on_each_pair's_order": {"agree": 6, "disagree": 0}, "mean_difference": 0.0525, "mean_absolute_difference_as_percent_of_the_mean_size": 5.7, "mean_absolute_difference_in_changes_between_members_as_percent_of_their_mean_size": 9.6}, "rev-vdW-DF2 against r²SCAN+rVV10": {"on_each_member's_sign": {"agree": 3, "disagree": 0, "too_close_to_tell": 1}, "on_each_pair's_order": {"agree": 5, "disagree": 1}, "mean_difference": -0.06, "mean_absolute_difference_as_percent_of_the_mean_size": 14.7, "mean_absolute_difference_in_changes_between_members_as_percent_of_their_mean_size": 28.1}, "RPBE against r²SCAN+rVV10": {"on_each_member's_sign": {"agree": 3, "disagree": 0, "too_close_to_tell": 1}, "on_each_pair's_order": {"agree": 5, "disagree": 1}, "mean_difference": -0.118, "mean_absolute_difference_as_percent_of_the_mean_size": 20.9, "mean_absolute_difference_in_changes_between_members_as_percent_of_their_mean_size": 39.8}}}, {"quantity": "the atom's binding energy in the deepest minimum that was found at the opening with the sheet's atoms in their places, from the free atom (positive where it binds), in eV", "methods_and_checks": ["Plane-wave PAW DFT in our DFT code, on a neutral, free-standing sheet. r²SCAN+rVV10 (in TaS₂ and NbS₂, rev-vdW-DF2) relaxed the minima and paths, which the learned potential PET-MAD-S 1.6 proposed, and the other functionals are single points at its structures. The barriers are unchecked, as we found no measured one for a metal's passage through a known opening. Against related measurements, mostly on supported sheets or bulk crystals, r²SCAN+rVV10 missed two of our marks. Taking a top under the free atom's energy plus 0.3 eV as passable, it gave 4 of 5 reported outcomes (3 of them inferred with DFT's help), but not the only one that was blocked, Au at bilayer silica. For K on graphene it gave a binding 46% (0.46 eV) stronger, and a height just over 7% lower, than those on graphite, against marks of 25% and 7%. It met our marks on 6 bond lengths in graphene's holes (1.2% off on average; 4 are EXAFS fits of N-doped carbon powders) and on adatoms' sites and magnetism (5 of 6 right, but not Co's site). The search can miss a lower path or minimum. A second one, with other random starts and twice the effort, moved 5 of 58 random cases' barriers by over 0.1 eV: one down by 0.4 eV (53%), and four up by 8 to 14%. Another learned potential led DFT to a barrier over 0.1 eV lower in 2 of 27 (by 4 to 5%), and to such a deeper minimum in 1 of 28 (by 7% of its binding). Cells about twice as large moved 10 barriers by 0.05 eV on average (1.5% of their mean, but 45% of the smallest), and their binding energies by up to 7%, though the cases that depend most on the k-mesh weren't among them. In 4 cases VASP, on the same structures, differed by up to 0.02 eV in the barrier (at most 8%) and up to 0.13 eV in the binding energy (29% of that one)."], "members": [{"member": "no defect", "note": "In its deepest minimum the guest has taken the site of one Pt, which it has pushed 1.5 Å away. That minimum still counts, as that atom keeps at least half of its bonds. The finer k-mesh moved r²SCAN+rVV10's binding energy from 3.08 to 2.79 eV, so it probably depends on the cell's size too.", "r²SCAN+rVV10": 2.79, "HSE06+rVV10": 2.68, "rev-vdW-DF2": 2.38, "RPBE": 1.93}, {"member": "one Pt vacancy", "r²SCAN+rVV10": 6.1, "HSE06+rVV10": 6.23, "rev-vdW-DF2": 5.25, "RPBE": 4.69}, {"member": "one Se vacancy in the upper face", "note": "The finer k-mesh moved r²SCAN+rVV10's binding energy from 3.48 to 3.83 eV, so it probably depends on the cell's size too. The finer k-mesh moved r²SCAN+rVV10's barrier from 1.39 to 1.85 eV, so it probably depends on the cell's size too.", "r²SCAN+rVV10": 3.83, "HSE06+rVV10": 3.92, "rev-vdW-DF2": 3.24, "RPBE": 2.5}, {"member": "two Se vacancies, one in each face and as close as they can be", "note": "The finer k-mesh moved r²SCAN+rVV10's binding energy from 3.98 to 4.26 eV, so it probably depends on the cell's size too.", "r²SCAN+rVV10": 4.26, "HSE06+rVV10": 4.34, "rev-vdW-DF2": 3.63, "RPBE": 2.9}], "agreement": {"margin": 0.1, "all methods": {"on_each_member's_sign": {"agree": 4, "disagree": 0}, "on_each_pair's_order": {"agree": 6, "disagree": 0}}, "HSE06+rVV10 against r²SCAN+rVV10": {"on_each_member's_sign": {"agree": 4, "disagree": 0}, "on_each_pair's_order": {"agree": 6, "disagree": 0}, "mean_difference": 0.0475, "mean_absolute_difference_as_percent_of_the_mean_size": 2.4, "mean_absolute_difference_in_changes_between_members_as_percent_of_their_mean_size": 7.0}, "rev-vdW-DF2 against r²SCAN+rVV10": {"on_each_member's_sign": {"agree": 4, "disagree": 0}, "on_each_pair's_order": {"agree": 6, "disagree": 0}, "mean_difference": -0.62, "mean_absolute_difference_as_percent_of_the_mean_size": 14.6, "mean_absolute_difference_in_changes_between_members_as_percent_of_their_mean_size": 13.1}, "RPBE against r²SCAN+rVV10": {"on_each_member's_sign": {"agree": 4, "disagree": 0}, "on_each_pair's_order": {"agree": 6, "disagree": 0}, "mean_difference": -1.24, "mean_absolute_difference_as_percent_of_the_mean_size": 29.2, "mean_absolute_difference_in_changes_between_members_as_percent_of_their_mean_size": 16.2}}}]}